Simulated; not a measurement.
{"formula": "Na3Li2UO6", "space_group": "C2/m", "property": "magnetic ground state among collinear orders", "method": {"name": "r²SCAN", "program": "dft", "known_error": "On oxides and halides that come out as metals without a U in our tests, it told rightly whether a magnet has a net moment or is an antiferromagnet in 25 of 44, and gave moments to 32 of 38 that have no magnetic order. Its competing phases and elements may have used any of our builds. Put on one zero, their energies agreed within 0.13 meV per atom in nine of ten, but about one magnetic run in fifty ended in another state."}, "notes": ["The moments are spins alone, and a site's is that within a sphere whose radius is about 0.4 of its atom's shortest bond.", "A label such as O1 counts that element's sites, in the structure's order.", "The values with spin–orbit coupling rest on a further run, with no atom moved and the spins started along c. All the others leave it out.", "Without a U, r²SCAN can turn an insulating oxide or halide with moments into a metal.", "r²SCAN can give a metal moments that are too large, or that the real one lacks, and can choose the wrong order."], "caution": "Some of these results are doubtful; see the notes after them.", "structure": {"cell": {"a": 5.433, "b": 9.454, "c": 5.645, "beta": 108.17}, "sites": [["Na", "2a", 0, 0, 0], ["Na", "4g", 0, 0.3196, 0], ["Li", "4h", 0, 0.1673, 0.5], ["U", "2d", 0, 0.5, 0.5], ["O", "4i", 0.2593, 0, 0.7152], ["O", "8j", 0.2295, 0.3432, 0.7129]], "relaxed_in": "r²SCAN", "starting_structure": "a calculated one from the Alexandria database"}, "values": {"magnetic_order": "ferromagnetic", "kind_of_order_is_decided_in_this_method": false, "net_moment_μB_per_formula_unit": 1.0, "magnetisation_T": 0.085, "site_moments_μB": {"U": 0.05, "O1": 0.16, "O2": 0.14}, "spin_polarisation_at_fermi_level_percent": -98, "whole_band_gap_of_the_insulating_spin_eV": 2.55, "with_spin_orbit": {"sizes_of_spin_moments_μB": {"O": 0.12}, "net_spin_moment_μB_per_formula_unit": 0.85}, "without_it_on_the_same_k_points": {"sizes_of_spin_moments_μB": {"O": 0.15}, "net_spin_moment_μB_per_formula_unit": 1.0}, "list_of_orders": [{"order": "parallel spins", "energy_meV_per_magnetic_atom": 0}, {"order": "no moments", "energy_meV_per_magnetic_atom": 6.8}]}, "ground_state": {"method": "r²SCAN", "program": "dft", "energy_above_hull_meV_per_atom": 73}, "notes_on_the_results": {"notes": ["By their coarse meshes of k-points, the list's energies can be several meV off.", "The polarisation is averaged over about 0.1 eV, and is negative since it favours the minority spin.", "The magnetic order is undecided, since a rougher run with opposed spins, which are slight within the atomic spheres, ended near or below parallel spins and wasn't followed up. The values are for the lowest of the other states.", "No state is clearly lower than this one, of those found from 13 collinear starts. The list's distances and energies, per O, are from rougher runs with fewer k-points, on the structure relaxed from parallel spins. With the two compared states relaxed and with the full k-points, the best other state lies 6.7 meV per O higher. One rougher run, whose opposed spins are slight within the atomic spheres, ended 1.2 meV per O above parallel spins, and isn't counted among the other states. So parallel spins may lead by less or not at all.", "The ground state's Fermi level lies about 0.3 eV below a gap of about 2.1 eV, with 1 hole between them for every 12 atoms. It is a half-metal, with its gap in the majority spin."]}}